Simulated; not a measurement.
{"formula": "NiPt3Cu4", "space_group": "Immm", "property": "relaxed structure and formation energy", "method": {"name": "r²SCAN", "program": "our DFT code", "known_error": "On magnetic metals in our tests, it missed measured formation enthalpies by 0.08 eV per atom and volumes by 2% on average. Its competing phases and elements may have used any of our builds. Put on one zero, their energies agreed within 0.13 meV per atom in nine of ten, but about one magnetic run in fifty ended in another state."}, "notes": ["A learned potential took the relaxation's first steps, and DFT finished it. No distortion of lower symmetry was looked for, except any that an order of spins or orbitals brings, so the crystal may be unstable against one.", "The values with spin–orbit coupling rest on a further run, with no atom moved and the spins started along c. All the others leave it out. In our tests on six compounds, our DFT code and VASP differed by 0.01 eV per atom on average in the coupling's effect on the formation energy.", "The hull is built from a list of measured and predicted phases of these elements, in the same method. Most of those were relaxed by a learned potential and then loosely by DFT, which in a few left the potential's cell as it was.", "In our tests the cohesive energies of 22 transition metals missed by 0.4 eV per atom on average, and a compound carries its elements' errors in proportion.", "The states at the Fermi level are averaged over about 0.1 eV.", "A label such as Pt1 counts that element's sites, in the structure's order.", "The formation energy is relative to ferromagnetic fcc Ni, fcc Pt and fcc Cu.", "Our list of phases has no other structure of this formula, so none was compared.", "r²SCAN can give a metal moments that are too large, or that the real one lacks, and can choose the wrong order."], "caution": "Some of these results are doubtful; see the notes after them.", "structure": {"cell": {"a": 3.638, "b": 3.802, "c": 14.971}, "sites": [["Ni", "2a", 0, 0, 0], ["Pt", "2c", 0.5, 0.5, 0], ["Pt", "4j", 0.5, 0, 0.1291], ["Cu", "4i", 0, 0, 0.2508], ["Cu", "4j", 0.5, 0, 0.37]], "relaxed_in": "r²SCAN", "before_relaxation": {"source": "a calculated one from the Alexandria database", "space_group": "Immm", "cell": {"a": 3.678, "b": 3.844, "c": 15.082}, "sites": [["Ni", "2a", 0, 0, 0], ["Pt", "2c", 0.5, 0.5, 0], ["Pt", "4j", 0.5, 0, 0.1282], ["Cu", "4i", 0, 0, 0.2509], ["Cu", "4j", 0.5, 0, 0.371]]}}, "values": {"formation_energy_eV_per_atom": -0.129, "energy_above_hull_meV_per_atom": 31, "cohesive_energy_eV_per_atom": 4.79, "band_gap_eV": 0.0, "states_at_fermi_level_per_eV_per_atom": 0.57, "unenhanced_sommerfeld_coefficient_mJ_per_K2_per_mol_of_atoms": 1.34, "density_g_per_cm3": 14.4, "volume_Å3_per_atom": 12.94, "magnetic_order": "antiferromagnetic", "kind_of_order_is_decided_in_this_method": false, "net_moment_μB_per_formula_unit": 0.0, "formation_energy_with_spin_orbit_eV_per_atom": -0.118, "band_gap_with_spin_orbit_eV": 0.0, "states_at_fermi_level_with_spin_orbit_per_eV_per_atom": 0.61, "dimensions_of_bonding": 3, "is_polar": false, "nearest_neighbours_Å": {"Cu–Cu": 2.55, "Pt–Cu": 2.57, "Ni–Pt": 2.63}, "neighbours": {"Ni": "8 Pt (4 at 2.63 and 4 at 2.65 Å) and 4 Cu at 2.72 Å [cuboctahedron]", "Pt1": "4 Ni at 2.63 Å, 4 Cu at 2.66 Å and 4 Pt at 2.71 Å [cuboctahedron]", "Pt2": "8 Cu (2 at 2.57, 2 at 2.62 and 4 at 2.63 Å), 2 Ni at 2.65 Å and 2 Pt at 2.71 Å [cuboctahedron]", "Cu1": "8 Cu (2 at 2.55, 2 at 2.62 and 4 at 2.63 Å) and 4 Pt (2 at 2.57 and 2 at 2.62 Å) [cuboctahedron]", "Cu2": "4 Cu (2 at 2.55 and 2 at 2.62 Å), 6 Pt (4 at 2.63 and 2 at 2.66 Å) and 2 Ni at 2.72 Å [cuboctahedron]"}, "shortest_distances_of_other_pairs_Å": {"Ni–Ni": 3.64}, "lowest_mixture_of_other_formulas": [{"formula": "PtCu", "space_group": "R-3m", "share_of_atoms": 0.5, "formation_energy_eV_per_atom": -0.184, "structure_is_from": "the Materials Project"}, {"formula": "PtCu3", "space_group": "Pm-3m", "share_of_atoms": 0.333, "formation_energy_eV_per_atom": -0.158, "structure_is_from": "the Materials Project"}, {"formula": "Ni3Pt", "space_group": "Pm-3m", "share_of_atoms": 0.167, "formation_energy_eV_per_atom": -0.09, "structure_is_from": "the Materials Project"}], "energy_above_that_mixture_meV_per_atom": 31}, "notes_on_the_results": {"notes": ["The magnetic order is undecided, since the lowest states are too close to rank with confidence.", "In its magnetic order, a distortion shifts atoms by up to 0.01 Å, which is averaged out in the structure that is given."]}, "run_times": {"relaxation_and_ground_state": ["The learned potential PET-OMat, first guess at the structure, which DFT may not use (8 atoms): 8 s on 4 vCPUs (Intel Xeon).", "Our DFT code, r²SCAN single point, 5 runs (8 atoms): from 13 s (480 k-points, light settings) to 24 s (576 k-points, spin-polarised, light settings) on 4 vCPUs (AMD EPYC), summing to 96 s.", "Our DFT code, r²SCAN single point, 12 runs (spin-polarised): from 18 s (8 atoms, 1,125 k-points) to 85 s (32 atoms, 144 k-points, light settings) on 16 vCPUs (AMD EPYC), summing to 8.6 min.", "Our DFT code, r²SCAN relaxation, 3 runs (spin-polarised): from 21 s (8 atoms, 384 k-points, 5 steps) to 47 s (16 atoms, 200 k-points, 5 steps) on 16 vCPUs (AMD EPYC), summing to 90 s.", "Our DFT code, r²SCAN single point with band energies (16 atoms, 588 k-points, bands at 282 k-points, spin-polarised): 1.9 min on 16 vCPUs (AMD EPYC).", "Our DFT code, r²SCAN single point with density of states (16 atoms, 96 k-points, 768-point k-mesh for the density of states, spin-polarised): 52 s on 16 vCPUs (AMD EPYC).", "Our DFT code, r²SCAN+SOC single point with density of states (16 atoms, 96 k-points, 768-point k-mesh for the density of states): 2.8 min on 16 vCPUs (AMD EPYC).", "Together these used 4.3 vCPU-hours."]}}